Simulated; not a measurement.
{"formula": "Ti2Pt2InBi", "space_group": "I-42d", "property": "Seebeck coefficient against doping and temperature", "of": {"carriers": "electrons"}, "method": {"name": "Boltzmann equation at a constant relaxation time, on r²SCAN's bands with spin–orbit coupling", "program": "The DFT code and BoltzTraP2 26.3.1", "known_error": "In our tests on 18 doped crystals with gaps under 1 eV in r²SCAN, it missed 76 measured coefficients by 24 μV/K in the median, and nine in ten by under 100."}, "notes": ["BoltzTraP2 interpolated the bands from 97 k-points that symmetry leaves distinct, and misses further points near the edges by about 3 meV.", "Each mass is that of one parabolic band with as many electrons and the same conductivity or Seebeck coefficient. Those are of the electrons alone, and count the undoped crystal's own among them.", "The values without an axis are for grains of all orientations side by side.", "While one sign of carrier conducts, the coefficient depends on how the relaxation time changes with energy, and not on its length. The second set of values has scattering in proportion to the density of states, which in doped crystals missed measurements by more, nearly always falling short, and sometimes had the wrong sign.", "Doping only moves the Fermi level in the static crystal's bands, which is crude at 10²¹ per cm³. Phonon drag and polarons are left out, and whether the crystal can be so doped or so heated isn't calculated.", "The remaining notes are on the crystal's structure and ground state.", "In an intermetallic compound, boride, carbide or silicide of a transition metal, the gap in r²SCAN can be too wide as well as too narrow."], "caution": "Some of these results are doubtful; see the notes after them.", "structure": {"cell": {"a": 6.258, "c": 12.563}, "sites": [["Ti", "8c", 0, 0, 0.2436], ["Pt", "8d", 0.2442, 0.25, 0.125], ["In", "4a", 0, 0, 0], ["Bi", "4b", 0, 0, 0.5]], "relaxed_in": "r²SCAN", "starting_structure": "a calculated one from the Open Quantum Materials Database"}, "values": {"net_doping_per_cm3": [1e+18, 1e+19, 1e+20, 1e+21], "seebeck_coefficient_microvolt_per_K": {"300 K": [-694, -496, -302, -126], "600 K": [-598, -581, -385, -193], "900 K": [159, -131, -416, -235]}, "seebeck_coefficient_with_scattering_by_density_of_states_microvolt_per_K": {"300 K": [-556, -360, -184, -64], "600 K": [-358, -492, -302, -124], "900 K": [337, 143, -331, -172]}, "seebeck_coefficient_by_axis_microvolt_per_K": {"a": {"300 K": [-696, -498, -306, -131], "600 K": [-622, -585, -389, -197], "900 K": [115, -175, -420, -237]}, "c": {"300 K": [-686, -488, -292, -107], "600 K": [-518, -567, -373, -182], "900 K": [266, -3, -403, -230]}}, "conductivity_over_relaxation_time_1e18_per_ohm_m_s": {"300 K": [0.013, 0.13, 1.2, 11], "600 K": [0.01, 0.085, 0.84, 7.5], "900 K": [0.13, 0.13, 0.59, 5.3]}, "conductivity_over_relaxation_time_by_axis_1e18_per_ohm_m_s": {"a": {"300 K": [0.014, 0.14, 1.4, 12], "600 K": [0.012, 0.099, 0.98, 8.8], "900 K": [0.14, 0.15, 0.69, 6.3]}, "c": {"300 K": [0.0096, 0.096, 0.94, 7.6], "600 K": [0.0072, 0.058, 0.57, 4.9], "900 K": [0.12, 0.1, 0.38, 3.4]}}, "undoped_seebeck_coefficient_microvolt_per_K": {"600 K": 219, "900 K": 191}, "undoped_seebeck_coefficient_with_scattering_by_density_of_states_microvolt_per_K": {"600 K": 463, "900 K": 352}, "undoped_seebeck_coefficient_by_axis_microvolt_per_K": {"a": {"600 K": 161, "900 K": 149}, "c": {"600 K": 358, "900 K": 292}}, "undoped_conductivity_over_relaxation_time_1e18_per_ohm_m_s": {"600 K": 0.0065, "900 K": 0.14}, "undoped_conductivity_over_relaxation_time_by_axis_1e18_per_ohm_m_s": {"a": {"600 K": 0.0069, "900 K": 0.15}, "c": {"600 K": 0.0057, "900 K": 0.12}}, "undoped_carriers_of_each_sign_per_cm3": {"600 K": 2.6e+17, "900 K": 7.4e+18}, "fermi_level_above_the_conduction_band_bottom_eV": {"300 K": [-0.13, -0.07, -0.01, 0.07], "600 K": [-0.34, -0.22, -0.1, 0.03], "900 K": [-0.42, -0.38, -0.23, -0.04]}, "conductivity_mass_in_electron_masses": {"300 K": [2.2, 2.2, 2.3, 2.6], "600 K": [3.3, 3.3, 3.4, 3.7], "900 K": [4.8, 4.8, 4.9, 5.3]}, "seebeck_mass_in_electron_masses": {"300 K": [4.7, 4.7, 4.8, 4.8], "600 K": [4.6, 4.6, 4.6, 4.5], "900 K": [4.4, 4.4, 4.4, 4.3]}, "highest_power_factor_over_relaxation_time_1e10_W_per_m_K2_s": {"300 K": 18, "600 K": 28, "900 K": 30}, "doping_at_that_power_factor_per_cm3": {"300 K": 6e+20, "600 K": 1e+21, "900 K": 1e+21}, "seebeck_coefficient_at_that_power_factor_microvolt_per_K": {"300 K": -161, "600 K": -193, "900 K": -235}, "gap_of_these_bands_eV": 0.78}, "ground_state": {"method": "r²SCAN", "program": "dft", "energy_above_hull_meV_per_atom": 0, "magnetic_order": "none"}, "notes_on_the_results": {"notes": ["The undoped crystal's own electrons and holes change the coefficient by 10 μV/K or more up to 10¹⁸ per cm³ at 600 K and up to 10²⁰ at 900 K, and the second set's often at heavier doping and lower temperature too. Those values, of which some even have their sign reversed, hang on the gap, and on giving electrons and holes the same relaxation time.", "The bands have a gap of 0.78 eV, against a gap of 0.87 eV without spin–orbit coupling.", "Within 0.3 eV of their bottom, the conduction bands have minima at Γ (one valley), at the zone-boundary point k = (0, 0, 1) (one valley, shared by 2 bands, 0.02 eV higher), at the zone-boundary point k = (0, 0, 1) (one valley, shared by 2 bands, 0.05 eV higher), at the zone-boundary point k = (0.5, 0.5, 0.5) (2 valleys, 0.27 eV higher) and further off at other points. Here k is in the reciprocal axes of the conventional cell. Valleys with a barrier of under 15 meV between them count as one.", "The undoped values hang on the gap, and the coefficient above all on the assumption that electrons and holes have the same relaxation time. At 300 K the gap is too wide for the sums to give them.", "The highest power factor is sought among the dopings of 10¹⁷ to 10²¹ per cm³ that give the coefficient the carriers' own sign, and leave the Fermi level within 0.5 eV of the gap. At 600 and 900 K it is still rising at one of those limits."]}, "run_times": {"this_property": ["r²SCAN+SOC single point with band energies, 3 runs (12 atoms, 75 k-points): from 40 s (bands at 20 k-points) to 73 s (bands at 85 k-points) on 16 vCPUs (Intel Xeon), summing to 2.5 min.", "BoltzTraP2, band interpolation and Boltzmann transport (12 atoms, 38 bands, 97 irreducible k-points): 10 s on 4 vCPUs (AMD EPYC).", "BoltzTraP2, band interpolation and search for valleys (12 atoms, 38 bands, 97 irreducible k-points): 3 s on 4 vCPUs (AMD EPYC).", "Together these used 42 vCPU-minutes."]}}